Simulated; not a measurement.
{"property": "formation energy and charge levels of a defect in a 2D semiconductor or insulator", "host": "monolayer ZrSe₂ (1T)", "formula": "ZrSe2", "defect": "an interstitial of Zr inside the layer", "symbol": "Zr_i", "series": ["Interstitials in monolayer ZrSe₂, with what is put in changing", "Monolayers with Zr as an interstitial, with the host changing"], "method": "Plane-wave PAW DFT in our DFT code, on a free-standing monolayer that repeats only in its plane, with no symmetry and no vibrations. r²SCAN+rVV10 made 101 rough relaxations in a cell of 36 sites at one k-point, from different sites, remade bonds, random moves and net spins, and from the lowest neutral shapes among 120 relaxations in the learned potential PET-MAD and in another. r²SCAN+rVV10 relaxed the lowest few at each charge in the main cell of 108 sites at Γ, and HSE06, which has no dispersion here, relaxed the lowest few of those, and each charge's shape at the next. r²SCAN+rVV10 also tried HSE06's lowest. rev-vdW-DF2 relaxed only r²SCAN+rVV10's lowest, or failing that HSE06's. Each of these three functionals has its own lattice, which is held. Forces were brought under 0.025 eV/Å. The charges from −2 to +2 were tried. The screened hybrid is a single point on HSE06's structure. It is r²SCAN with a share of exact exchange that follows the sheet's calculated screening, from 7% at short range to 100% at long range. Spin–orbit coupling is only in the values that name it, which are single points with any moment along the normal. Each listed charge's lowest state in the main cell was tested by our DFT code's search for lower electronic states. A charged cell is corrected to a lone defect by our own form of the dielectric-slab correction (after Komsa and others, Phys. Rev. X 4, 031044), with r²SCAN+rVV10's static polarisabilities and the far atoms' potentials.", "lab_check_and_known_error": "This kind missed its lab check for levels, sites and ionisation energies, and passed it for the type of doping. The levels were measured by tunnelling in Mo and W dichalcogenides on substrates, while these sheets are free, and are themselves uncertain by 0.1 to 0.35 eV. With spin–orbit shifts added, HSE06's one-electron levels missed 21 measured depths by 0.30 eV on average (14% of the gap, against a mark of 10%), mostly by being shallower, and ordered 87% of clearly different pairs rightly. Its charge transition levels missed 12 by 0.29 eV (15%), the screened hybrid's by 0.27 (14%), and both ordered only 55% rightly. HSE06 had the measured type of doping in 24 of 26 cases, and the site, shape or spin in 10 of 14, some of them measured on thicker crystals, and two hosts' ionisation energies missed by 3% on average. Before doubtful measurements were set aside those were 25 of 29, 10 of 15 and, for three hosts, 6%. No formation energy was checked against a measurement. In r²SCAN+rVV10, and mostly in Mo and W dichalcogenides, a cell about twice as large moved formation energies and levels by 0.02 eV on average (under 1% of the mean energy or gap), though a shallow carrier's can move by 0.2. In that functional VASP repeated 49 formation energies to 0.02 eV on average (0.7% of their mean size), and 99 levels to under 0.01 eV (0.3% of the gap). In 59 cases from across this kind, a search with three times the starts found an HSE06 state that was over 0.1 eV lower (4% of a typical gap) at 10 of 195 charges, by up to 0.85 eV, though at none in a Mo or W dichalcogenide.", "definitions": "A defect counts as named while its guests stay near their sites and no other atom leaves its own by most of a bond. Other defects of the same atoms, such as swaps, weren't searched in full. Charge transition levels are thermodynamic, between the lowest shapes and spins found at each charge, and include the weakly screened energy of charging a sheet in vacuum. Of the band gaps, only the screened hybrid's and G₀W₀'s have that energy too, so a level just beyond another method's edge (a negative depth) can be inside a free sheet's gap. The screened hybrid's depths can be a few tenths of an eV too large, as its gap is mostly wider than G₀W₀'s and lacks spin–orbit coupling. A substrate or a dielectric would narrow the gap, and make donors and acceptors shallower. A carrier spreads over the cell if its mean weight on the outer half of the atoms is over 60% of that on all. A charge that is only such a carrier isn't counted, and a method that doesn't hold a charge has no value for its levels. A defect that is positive at mid-gap acts as a donor, and one that is negative as an acceptor, while a neutral one may still be a deep trap. There two charges are given where a level lies within 0.1 eV, and a neutral defect's spread carrier counts as given up. The screening length is 2π times the in-plane polarisability. One-electron levels are Kohn–Sham eigenvalues above that method's valence band, aligned by the far atoms with no charge correction. They're among the ten bands on either side of the last filled one, less those that spread over the cell. Without spin or spin–orbit coupling each holds two electrons. HSE06's solid reservoirs have r²SCAN+rVV10's cells, which are scaled to its own minimum unless they hold layers, chains or molecules. In a limit that is rich in one of the host's elements, the monolayer sets the other's, and no further compound is considered. A method in which the monolayer is unstable against its elements has no such limits. Heights count from the bent sheet, and nearest atoms are in Å from the defect's middle, with z along the normal. Moments are Hirshfeld's. A small v is a vacancy.", "notes": ["In HSE06 and r²SCAN+rVV10 neutral Zr_i is metastable, since the same atoms are lower as another defect, which is described at the end. No barrier between them was calculated, and no other neutral value is of that form.", "Zr_i(0) is counted, in r²SCAN+rVV10 and the runs that start from it, with a net spin of 0 μB.", "Zr_i(0) has another spin within 0.05 eV in HSE06, so its spin is undecided.", "At the charge -1, HSE06 didn't hold a further electron at the defect.", "At the charge -2, r²SCAN+rVV10 didn't hold a further electron at the defect.", "The charge +3 wasn't tried, and may be stable too."], "host_values": {"lattice_constants_Å": {"HSE06": [3.792], "r²SCAN+rVV10": [3.793], "rev-vdW-DF2": [3.777]}, "bonds_in_HSE06_Å": {"Zr–Se": [2.69]}, "band_gap_eV": {"HSE06": 1.21, "screened hybrid": 1.82, "r²SCAN+rVV10": 0.84, "rev-vdW-DF2": 0.46, "r²SCAN+rVV10 with spin–orbit coupling": 0.69, "G₀W₀ from r²SCAN, on HSE06's structure": 1.74}, "valence_band_from_the_vacuum_eV": {"HSE06": -6.18, "screened hybrid": -6.5, "r²SCAN+rVV10": -5.99, "rev-vdW-DF2": -5.76, "r²SCAN+rVV10 with spin–orbit coupling": -5.83}, "static_screening_length_in_r²SCAN+rVV10_Å": 169.1, "carriers_trapped_by_the_perfect_sheet": {"about": "In the same cells and methods, the sheet with no defect was searched for a pair of holes or of electrons that traps itself, from joined atoms and broken bonds, and in HSE06 for a single carrier, from a few distortions. A positive depth means that they are lower trapped than in the band, and a negative one that the state is metastable. No barrier to trapping was calculated, and none of this was checked against a measurement.", "states": [{"carriers": "two holes", "structure_in_HSE06": "Of the host's atoms, these have drawn together: Se–Se from 3.79 to 2.39 Å. Of the host's atoms, these have drawn apart: Se–Zr from 2.69 to 3.69 Å (×2). The sheet bends by 0.3 Å across the cell.", "transition": "(+2/0)", "above_the_valence_band_eV": {"HSE06": -0.48, "screened hybrid": -0.25, "r²SCAN+rVV10": -0.73}}]}, "formation_energy_eV_per_formula_unit": {"HSE06": -4.71, "r²SCAN+rVV10": -4.49, "rev-vdW-DF2": -3.9}}, "formation_energy_when_neutral_eV": {"caution": "Some of these results are doubtful; see the notes after them.", "from hcp Zr": {"HSE06": 1.04, "r²SCAN+rVV10": 0.94, "rev-vdW-DF2": 0.55}, "Zr-rich": {"HSE06": 1.04, "r²SCAN+rVV10": 0.94, "rev-vdW-DF2": 0.55}, "Se-rich": {"HSE06": 5.74, "r²SCAN+rVV10": 5.42, "rev-vdW-DF2": 4.45}, "notes_on_the_results": {"caution": ["A carrier spreads over the cell, so this value depends on the cell's size. In r²SCAN+rVV10 it moves by +0.37 eV from Γ to the zone's boundary. At the charge 0, r²SCAN+rVV10 has another shape or spin than HSE06, and rev-vdW-DF2 starts from that. At the charge 0 the same atoms were 0.3 eV lower as another defect, in HSE06, which isn't counted."]}}, "energy_released_as_the_free_neutral_atom_joins_the_sheet_eV": {"HSE06": 4.67, "r²SCAN+rVV10": 5.02, "rev-vdW-DF2": 5.8}, "charge_with_the_Fermi_level_at_mid_gap": {"HSE06": "+2", "screened hybrid": "+2", "r²SCAN+rVV10": "+2 or +1", "rev-vdW-DF2": "+1"}, "charges_stable_within_the_gap": {"HSE06": [2, 1, 0], "screened hybrid": [2, 1, 0]}, "charge_transition_levels": [{"transition": "(+2/+1)", "caution": "Some of these results are doubtful; see the notes after them.", "from_the_vacuum_eV": {"HSE06": -5.39, "screened hybrid": -5.42, "r²SCAN+rVV10": -5.54, "rev-vdW-DF2": -5.69, "r²SCAN+rVV10 with spin–orbit coupling": -5.53}, "above_the_valence_band_eV": {"HSE06": 0.78, "screened hybrid": 1.08, "r²SCAN+rVV10": 0.45, "rev-vdW-DF2": 0.07, "r²SCAN+rVV10 with spin–orbit coupling": 0.3}, "below_the_conduction_band_eV": {"HSE06": 0.42, "screened hybrid": 0.74, "r²SCAN+rVV10": 0.39, "rev-vdW-DF2": 0.39, "r²SCAN+rVV10 with spin–orbit coupling": 0.39}, "notes_on_the_results": {"caution": ["A carrier spreads over the cell, so this is a shallow, band-like level whose depth is mostly set by the cell's size, above all in the screened hybrid. In r²SCAN+rVV10 it moves by +0.02 eV from Γ to the zone's boundary."]}}, {"transition": "(+1/0)", "caution": "Some of these results are doubtful; see the notes after them.", "from_the_vacuum_eV": {"HSE06": -5.15, "screened hybrid": -5.18, "r²SCAN+rVV10": -5.28, "rev-vdW-DF2": -5.43, "r²SCAN+rVV10 with spin–orbit coupling": -5.27}, "above_the_valence_band_eV": {"HSE06": 1.03, "screened hybrid": 1.32, "r²SCAN+rVV10": 0.71, "rev-vdW-DF2": 0.33, "r²SCAN+rVV10 with spin–orbit coupling": 0.56}, "below_the_conduction_band_eV": {"HSE06": 0.18, "screened hybrid": 0.5, "r²SCAN+rVV10": 0.13, "rev-vdW-DF2": 0.12, "r²SCAN+rVV10 with spin–orbit coupling": 0.13}, "notes_on_the_results": {"caution": ["A carrier spreads over the cell, so this is a shallow, band-like level whose depth is mostly set by the cell's size, above all in the screened hybrid. In r²SCAN+rVV10 it moves by +0.05 eV from Γ to the zone's boundary. At the charge 0, r²SCAN+rVV10 has another shape or spin than HSE06, and rev-vdW-DF2 starts from that. At the charge 0 the same atoms were 0.3 eV lower as another defect, in HSE06, which isn't counted."]}}], "agreement_of_the_methods": "HSE06, r²SCAN+rVV10 and rev-vdW-DF2 agree on the sign of the formation energy from the elements, and span 0.49 eV, or 47% of the largest. HSE06, screened hybrid, r²SCAN+rVV10 and rev-vdW-DF2 disagree on its charge at mid-gap, though a level lies close to there. From the vacuum, the 4 functionals' (+2/+1) levels span 0.30 eV, or 25% of HSE06's gap. From the vacuum, the 4 functionals' (+1/0) levels span 0.28 eV, or 23% of HSE06's gap.", "states": [{"charge": 2, "method": "HSE06", "net_spin_μB": 0, "structure": "One Zr lies 1.30 Å along the normal and 0.67 Å sideways from a site of Zr, with 4 Se at 2.55 (×2), 2.60 and 2.65 Å and 3 Zr at 3.00 and 3.55 (×2) Å. From it, that site's other neighbours are 2 Se at 4.53 Å. One Zr lies 1.29 Å along the normal and 0.67 Å sideways from a site of Zr, with 4 Se at 2.55 (×2), 2.60 and 2.65 Å and 3 Zr at 3.00 and 3.55 (×2) Å. The sheet bends by 0.4 Å across the cell.", "Bader_charges_e": ["Zr +1.68", "Zr +1.68"], "one_electron_levels_in_the_gap_eV": {"HSE06": ["0.32: filled, 75% on Zr, 25% on Se"], "r²SCAN+rVV10 with spin–orbit coupling": ["0.18 (×2): filled"]}, "charge_correction_eV": 1.76, "nearest_atoms": ["Zr 0.58 0.33 1.35", "Zr -0.58 -0.33 -1.34", "Se 1.66 0.96 -0.99", "Se -1.66 -0.95 0.99", "Se 0.14 -2.69 -1.99", "Se -0.15 2.69 1.99", "Se 2.26 -1.47 1.99", "Se -2.26 1.47 -1.99", "Zr 1.87 3.47 0.29", "Zr -3.94 0.12 -0.30", "Zr 3.94 -0.12 0.30", "Zr -1.87 -3.47 -0.29", "Se 3.70 2.14 1.79", "Se -3.70 -2.14 -1.79", "Zr -1.98 3.43 0.00", "Zr 1.98 -3.43 0.00"], "next_states_found": [{"higher_by_eV": {"HSE06": 0.31}, "net_spin_μB": 2, "structure": "One Zr lies 1.23 Å along the normal and 0.70 Å sideways from a site of Zr, with 4 Se at 2.56 (×2), 2.64 and 2.66 Å and 5 Zr at 2.92, 3.57 (×2) and 4.08 (×2) Å. From it, that site's other neighbours are 2 Se at 4.50 Å. One Zr lies 1.23 Å along the normal and 0.70 Å sideways from a site of Zr, with 4 Se at 2.56 (×2), 2.64 and 2.66 Å and 5 Zr at 2.92, 3.57 (×2) and 4.08 (×2) Å. The sheet bends by 0.4 Å across the cell."}]}, {"charge": 1, "method": "HSE06", "net_spin_μB": 1, "structure": "One Zr lies 1.29 Å along the normal and 0.68 Å sideways from a site of Zr, with 4 Se at 2.55 (×2), 2.61 and 2.65 Å and 3 Zr at 2.99 and 3.55 (×2) Å. From it, that site's other neighbours are 2 Se at 4.52 Å. One Zr lies 1.28 Å along the normal and 0.67 Å sideways from a site of Zr, with 4 Se at 2.55 (×2), 2.61 and 2.65 Å and 3 Zr at 2.99 and 3.55 (×2) Å. The sheet bends by 0.4 Å across the cell.", "Bader_charges_e": ["Zr +1.67", "Zr +1.67"], "electrons_spread_over_the_cell": 1, "one_electron_levels_in_the_gap_eV": {"HSE06": ["0.29: up, filled, 75% on Zr, 25% on Se", "0.28: down, filled, 75% on Zr, 25% on Se"], "r²SCAN+rVV10 with spin–orbit coupling": ["0.15 (×2): filled"]}, "charge_correction_eV": 0.49, "nearest_atoms": ["Zr 0.58 0.34 1.33", "Zr -0.58 -0.34 -1.33", "Se -1.66 -0.96 1.00", "Se 1.66 0.96 -1.00", "Se -0.15 2.69 1.98", "Se 2.26 -1.47 1.99", "Se 0.14 -2.69 -1.99", "Se -2.26 1.47 -1.99", "Zr 3.95 -0.11 0.29", "Zr 1.87 3.47 0.29", "Zr -1.88 -3.47 -0.29", "Zr -3.95 0.11 -0.29", "Se 3.70 2.14 1.78", "Se -3.70 -2.14 -1.78", "Zr -1.98 3.43 0.00", "Zr 1.98 -3.43 0.00"], "next_states_found": [{"higher_by_eV": {"HSE06": 0.3}, "net_spin_μB": 3, "structure": "One Zr lies 1.22 Å along the normal and 0.70 Å sideways from a site of Zr, with 4 Se at 2.56 (×2), 2.63 and 2.67 Å and 5 Zr at 2.90, 3.57 (×2) and 4.08 (×2) Å. From it, that site's other neighbours are 2 Se at 4.49 Å. One Zr lies 1.22 Å along the normal and 0.70 Å sideways from a site of Zr, with 4 Se at 2.56 (×2), 2.64 and 2.67 Å and 5 Zr at 2.90, 3.57 (×2) and 4.08 (×2) Å. The sheet bends by 0.3 Å across the cell."}]}, {"charge": 0, "method": "HSE06", "net_spin_μB": 2, "structure": "One Zr lies 1.28 Å along the normal and 0.69 Å sideways from a site of Zr, with 4 Se at 2.55 (×2), 2.61 and 2.64 Å and 3 Zr at 2.98 and 3.55 (×2) Å. From it, that site's other neighbours are 2 Se at 4.51 Å. One Zr lies 1.27 Å along the normal and 0.69 Å sideways from a site of Zr, with 4 Se at 2.55 (×2), 2.61 and 2.64 Å and 3 Zr at 2.98 and 3.55 (×2) Å. The sheet bends by 0.3 Å across the cell.", "largest_moments_μB": ["Zr 0.07", "Zr 0.07", "Zr 0.07", "Zr 0.07", "Zr 0.06", "Zr 0.06", "Zr 0.06"], "Bader_charges_e": ["Zr +1.66", "Zr +1.67"], "electrons_spread_over_the_cell": 2, "one_electron_levels_in_the_gap_eV": {"HSE06": ["0.25: up, filled, 76% on Zr, 24% on Se", "0.25: down, filled, 76% on Zr, 24% on Se"], "r²SCAN+rVV10 with spin–orbit coupling": ["0.13 (×2): filled"]}, "nearest_atoms": ["Zr 0.60 0.34 1.32", "Zr -0.60 -0.34 -1.32", "Se -1.65 -0.95 1.03", "Se 1.65 0.95 -1.02", "Se -0.14 2.69 1.98", "Se 2.26 -1.47 1.98", "Se 0.14 -2.69 -1.98", "Se -2.26 1.46 -1.98", "Zr 3.95 -0.11 0.26", "Zr 1.88 3.48 0.26", "Zr -3.95 0.11 -0.26", "Zr -1.88 -3.48 -0.26", "Se 3.70 2.14 1.76", "Se -3.70 -2.14 -1.76", "Zr -1.99 3.44 0.00", "Zr 1.98 -3.44 0.00"], "next_states_found": [{"higher_by_eV": {"HSE06": 0.02}, "net_spin_μB": 0, "structure": "One Zr lies 1.28 Å along the normal and 0.68 Å sideways from a site of Zr, with 4 Se at 2.55 (×2), 2.61 and 2.65 Å and 3 Zr at 2.98 and 3.55 (×2) Å. From it, that site's other neighbours are 2 Se at 4.51 Å. One Zr lies 1.27 Å along the normal and 0.68 Å sideways from a site of Zr, with 4 Se at 2.55 (×2), 2.61 and 2.64 Å and 3 Zr at 2.98 and 3.55 (×2) Å. The sheet bends by 0.3 Å across the cell."}, {"higher_by_eV": {"HSE06": 0.29}, "net_spin_μB": 4, "structure": "One Zr lies 1.21 Å along the normal and 0.71 Å sideways from a site of Zr, with 4 Se at 2.56 (×2), 2.63 and 2.68 Å and 5 Zr at 2.89, 3.57 (×2) and 4.08 (×2) Å. From it, that site's other neighbours are 2 Se at 4.48 Å. One Zr lies 1.21 Å along the normal and 0.71 Å sideways from a site of Zr, with 4 Se at 2.56 (×2), 2.63 and 2.68 Å and 5 Zr at 2.89, 3.57 (×2) and 4.08 (×2) Å. The sheet bends by 0.3 Å across the cell."}]}], "lowest_neutral_shapes_of_the_search": [{"method": "r²SCAN+rVV10, roughly, in the small cell", "above_the_lowest_eV": 0.0, "net_spin_μB": 2, "structure": "One Zr lies 1.25 Å along the normal and 0.66 Å sideways from a site of Zr, with 4 Se at 2.56 (×2), 2.63 and 2.69 Å and 5 Zr at 2.90, 3.54 (×2), 4.03 and 4.07 Å. From it, that site's other neighbours are 2 Se at 4.50 Å. One Zr lies 1.26 Å along the normal and 0.65 Å sideways from a site of Zr, with 4 Se at 2.56 (×2), 2.63 and 2.70 Å and 5 Zr at 2.90, 3.55 (×2), 4.04 and 4.06 Å. The sheet bends by 0.2 Å across the cell."}, {"method": "r²SCAN+rVV10, roughly, in the small cell", "above_the_lowest_eV": 0.08, "net_spin_μB": 0, "structure": "One Zr lies 1.26 Å along the normal and 0.81 Å sideways from a site of Zr, with 5 Se at 2.55 (×2), 2.65 (×2) and 3.50 Å and 4 Zr at 3.00, 3.45, 3.47 and 4.18 Å. From it, that site's other neighbours are 2 Se at 4.49 and 4.54 Å. One Zr lies 1.25 Å along the normal and 0.74 Å sideways from a site of Zr, with 4 Se at 2.54 (×2), 2.62 and 2.64 Å and 4 Zr at 3.00, 3.50 (×2) and 4.17 Å. The sheet bends by 0.1 Å across the cell."}, {"method": "r²SCAN+rVV10, roughly, in the small cell", "above_the_lowest_eV": 0.16, "net_spin_μB": 4, "structure": "One Zr lies 1.17 Å along the normal and 1.00 Å sideways from a site of Zr, with 5 Se at 2.56 (×2), 2.68, 2.80 and 3.25 Å and 5 Zr at 2.91, 3.31, 3.36, 4.06 and 4.12 Å. From it, that site's other neighbours are 2 Se at 4.52 and 4.55 Å. One Zr lies 1.20 Å along the normal and 0.60 Å sideways from a site of Zr, with 4 Se at 2.54 (×2) and 2.65 (×2) Å and 5 Zr at 2.91, 3.58 (×2), 4.02 and 4.04 Å."}, {"method": "r²SCAN+rVV10, roughly, in the small cell", "above_the_lowest_eV": 1.12, "net_spin_μB": 0, "structure": "One Zr lies 0.51 Å along the normal and 1.26 Å sideways from a site of Zr, with 5 Se at 2.58 (×2), 2.60, 2.67 and 3.11 Å and 4 Zr at 2.96, 2.99, 3.41 and 3.46 Å. From it, that site's other neighbours are 2 Se at 4.04 and 4.47 Å. One Zr lies 0.19 Å from the sheet's middle plane, in a hollow, with 6 Se at 2.53, 2.74 (×2), 2.82, 3.00 and 3.10 Å and 4 Zr at 2.99 (×2), 3.34 and 3.50 Å. Of the host's atoms, these have drawn apart: Se–Zr from 2.69 to 4.38 Å. The sheet bends by 0.4 Å across the cell."}], "the_same_neutral_atoms_as_another_defect": {"lower_by_eV": {"HSE06": 0.35, "r²SCAN+rVV10": 0.25}, "method": "HSE06", "net_spin_μB": 2, "structure": "One Zr lies 0.94 Å beyond the sheet's outer plane of atoms, in line with a site of Se on the sheet's far side along the normal, with 3 Se at 2.53 Å and 3 Zr at 3.23 Å."}, "run_times": ["r²SCAN+rVV10 single point in our DFT code (36 atoms): 15 s on 4 vCPUs (AMD EPYC).", "r²SCAN+rVV10 rough relaxations of the search, up to eight in turn, in our DFT code, 20 runs (37 atoms): 37 to 1,889 s each on 4 vCPUs (AMD EPYC, Intel Xeon).", "relaxations with a learned potential, and not DFT (37 atoms): 12 s on one shared H100.", "relaxations with the learned potential PET-MAD, and not DFT (37 atoms): 84 s on 16 vCPUs (AMD EPYC).", "r²SCAN+rVV10 single point in our DFT code, 5 runs (108 to 109 atoms): 42 to 127 s each on 16 vCPUs (AMD EPYC).", "r²SCAN+rVV10 relaxation in our DFT code, 14 runs (109 atoms): 143 to 1,419 s each on 16 vCPUs (AMD EPYC, Intel Xeon).", "HSE06 single point in our DFT code (108 atoms): 16 s on one H200.", "HSE06 relaxation in our DFT code, 11 runs (109 atoms): 15 to 24 s each on one H200.", "r²SCAN+rVV10 search for a lower electronic state in our DFT code, 4 runs (109 atoms): 408 to 975 s each on 16 vCPUs (AMD EPYC).", "HSE06 search for a lower electronic state in our DFT code, 4 runs (109 atoms): 41 to 55 s each on one H200.", "HSE06 relaxation in our DFT code (109 atoms): 23 s on one H100.", "screened hybrid single point in our DFT code (108 atoms): 32 s on one H200.", "screened hybrid single point with a search for a lower electronic state in our DFT code, 3 runs (109 atoms): 59 to 150 s each on one H200.", "rev-vdW-DF2 single point in our DFT code (108 atoms): 57 s on 16 vCPUs (AMD EPYC).", "rev-vdW-DF2 relaxation with a search for a lower electronic state in our DFT code, 3 runs (109 atoms): 75 to 281 s each on 16 vCPUs (AMD EPYC).", "r²SCAN+rVV10 spin–orbit single point in our DFT code (108 atoms): 15 s on one H200.", "r²SCAN+rVV10 spin–orbit single point with a search for a lower electronic state in our DFT code, 3 runs (109 atoms): 20 to 44 s each on one H200.", "HSE06 search for a lower electronic state in our DFT code (109 atoms): 151 s on one H100."]}